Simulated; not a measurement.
{"material": "amorphous SiO₂/largely crystalline HfO₂ with an oxide layer of 50% Dy and 50% Ti", "family": "dipole layers between amorphous silica and largely crystalline hafnia", "design": {"dopant": "Dy", "codopant": "Ti", "share": 50}, "added_cations_1e14_per_cm2": {"Dy": 3.63, "Ti": 3.63}, "method": "Learned potentials made this structure. NEP89 quenched the two films, and PET-MAD relaxed them, and then, with every mass set to 25 u, melted the middle of the stack at 5000 K, held it at 3200 K for 4.5 ps, cooled it to 1400 K in 9 ps and then to 100 K, and relaxed it. r²SCAN in our DFT code at 500 eV (PAW, Γ point, dipole correction) then relaxed it for up to 12 steps, towards 0.12 eV/Å. Atoms tagged 0 stayed where the potentials put them, and those tagged 2 moved as one body. The undoped stacks' and crystalline oxides' values were calculated beforehand in our DFT code, with the same PAW files. A threshold shift is the vacuum step of a blank, which is the same stack with a layer of HfO₂, less this stack's. The learned potential is poor for open 4f shells, so it melted Y in place of Dy, and only the DFT relaxation tells the two apart. There Dy is trivalent, with its 4f electrons held in the core, so their levels are left out of the gap.", "check_against_measurements": "This method missed its check: for six elements, differences between mean shifts were 0.32 V off, where 0.25 was allowed and predicting no change gives 0.44. That supports a large change's direction, and not its size. The other quantities are unchecked. Measured with Dy alone, in other stacks: about −0.25 V from a 1 nm cap, of which an unknown share reached the interface (Van Elshocht et al., Journal of Vacuum Science and Technology B 27, 209, 2009). Measured with Ti alone, in other stacks: about +0.25 V for 1 nm of its oxide (Maeng et al., Applied Physics Letters 96, 082905, 2010).", "limits": "There is no silicon channel, gate metal or fixed charge, and the layer was put at the interface by hand. The potentials have no explicit long-range electrostatics. PET-MAD's energies favour large dipoles more than r²SCAN's do, so it probably exaggerates differences between layers. The slab's free faces can set its gap. The melt's height is fixed by an assumed volume for each oxide, which the added thickness mostly repeats.", "note": "This is one small glass. Its step scatters from glass to glass by 0.6 to 1.2 V, depending on the layer, so only the mean of many is a prediction. A state's shares are as our DFT code divides it among the atoms, and another division would give other shares.", "caution": "Some of these results are doubtful; see the notes after them.", "zero_of_the_shifts": "The blank only adds HfO₂ to HfO₂, which should shift nothing, yet its vacuum step lies 0.26 ± 0.05 V from that of the stack with no layer, for an unknown cause. So the zero of these shifts is unsure by about that much, and those from the blank were mostly more negative than the measured ones. This layer's mean shift is negative from the blank and positive from the stack with no layer, so the calculation doesn't show which way it moves a threshold.", "threshold_shift_of_all_cells_V": {"mean": -0.219, "standard_error": 0.068, "cells": 127, "mean_from_the_stack_with_no_layer": 0.053}, "r2SCAN": {"vacuum_step_hafnia_less_silica_eV": -0.89, "slab_gap_eV": 3.203, "highest_filled_state_shares": {"O": 0.96, "Si": 0.0, "Hf": 0.04, "Dy": 0.0, "Ti": 0.0}, "lowest_empty_state_shares": {"O": 0.27, "Si": 0.01, "Hf": 0.04, "Dy": 0.02, "Ti": 0.67}, "threshold_shift_V": -0.086, "largest_force_left_eV_per_angstrom": 0.081, "dopants": {"Dy": {"effective_coordination_number": 5.54, "oxygen_bond_angstrom": 2.302, "share_of_its_oxygens_on_Si": 0.38, "share_of_its_oxygens_on_Hf": 0.62}, "Ti": {"effective_coordination_number": 3.98, "oxygen_bond_angstrom": 1.844, "share_of_its_oxygens_on_Si": 0.38, "share_of_its_oxygens_on_Hf": 0.5}}, "Si_O_Si_bridges": 41, "oxygens_on_one_Si": 14, "O_O_bonds": 0}, "structure_from_the_learned_potentials": {"cell_angstrom": [10.5, 10.5, 29.0], "elements": "O O O O O O Si O Si Si Si O O O O O Si Si Si O O O O O O Si Si Si O O O Si O O O O Si O O O O Si O O O O Si Si O O Si Si O O Si O O O O O Si Si Si Si O O O Si O O O Si O O Hf O O Hf O Hf O O O Hf O Hf O O O O Hf O Hf Hf Hf Hf O O O O O O Hf O O O Hf O Hf O O O O Hf O O Hf Hf O O O Hf O O Hf O Hf O O O Hf Hf O O O Hf Hf O O O O Hf O O Dy Dy O Dy Ti O O O O O Ti O O Ti O Ti O O O O Dy O", "tags": "1011100110110100010100100110001000010111100100001000111100111110010101012111221222212211122121112112112221111211222212122112211221112212211122211111111111111111111111", "positions_angstrom": [[3.834, 0.934, 10.22], [5.072, 6.774, 6.364], [5.157, 6.282, 9.972], [8.442, 4.123, 11.713], [6.472, 3.981, 16.706], [7.881, 7.636, 6.027], [1.552, 8.604, 6.37], [6.817, 8.06, 10.71], [4.042, 5.148, 9.702], [4.148, 9.952, 6.202], [9.709, 0.239, 16.606], [2.804, 5.525, 10.68], [2.979, 3.093, 6.271], [3.932, 5.046, 13.018], [3.766, 5.393, 8.094], [9.77, 1.144, 8.459], [4.413, 2.364, 6.503], [7.89, 9.271, 10.605], [8.202, 1.289, 8.863], [4.427, 3.636, 10.183], [1.189, 4.68, 7.853], [5.832, 3.13, 6.195], [5.43, 8.787, 13.453], [2.469, 7.542, 7.234], [9.342, 5.638, 5.306], [0.268, 8.339, 10.347], [3.99, 9.074, 14.088], [9.357, 4.074, 5.753], [6.7, 7.83, 8.219], [0.802, 9.751, 7.233], [0.794, 6.929, 9.706], [0.252, 5.694, 8.714], [4.373, 0.968, 5.655], [9.897, 6.681, 7.714], [2.63, 5.498, 5.771], [7.539, 5.558, 9.597], [3.447, 0.871, 8.656], [3.326, 3.331, 17.973], [0.837, 9.752, 9.76], [8.11, 2.732, 9.623], [9.182, 8.456, 10.092], [7.42, 2.819, 6.475], [1.883, 1.278, 8.473], [1.448, 3.932, 12.334], [0.444, 3.66, 5.665], [4.423, 2.023, 8.091], [1.805, 4.212, 6.396], [0.62, 0.262, 8.472], [7.964, 10.026, 12.036], [3.784, 10.035, 7.795], [9.432, 7.019, 6.174], [6.34, 7.835, 6.641], [3.666, 8.188, 15.431], [9.944, 4.701, 9.693], [6.586, 6.895, 9.589], [0.447, 8.338, 11.964], [8.34, 2.939, 5.067], [7.462, 1.465, 7.408], [3.955, 0.182, 14.411], [6.153, 1.882, 11.186], [2.51, 5.12, 12.23], [8.428, 4.271, 10.099], [1.341, 7.902, 13.25], [3.541, 6.37, 6.819], [8.438, 3.956, 7.151], [7.608, 10.484, 9.557], [2.795, 9.296, 5.497], [4.616, 2.181, 10.957], [5.598, 9.187, 6.077], [3.988, 2.183, 12.456], [0.24, 7.899, 5.63], [3.548, 1.673, 13.906], [7.798, 3.15, 21.915], [1.546, 8.998, 19.022], [0.176, 10.174, 19.871], [5.7, 6.023, 18.326], [7.797, 10.151, 21.916], [3.959, 1.396, 22.412], [0.55, 0.331, 15.678], [1.294, 6.645, 23.508], [7.841, 1.398, 23.872], [10.326, 6.647, 22.114], [10.325, 3.147, 22.116], [3.039, 6.586, 19.749], [2.588, 4.896, 23.884], [1.294, 3.145, 23.508], [5.552, 10.259, 19.486], [0.737, 3.31, 18.825], [3.63, 4.776, 20.272], [7.841, 4.897, 23.871], [6.548, 3.144, 23.502], [7.428, 2.947, 19.176], [9.211, 4.896, 22.4], [7.378, 4.984, 18.462], [4.978, 6.825, 16.604], [7.056, 1.09, 19.952], [0.148, 1.395, 23.928], [8.884, 5.283, 19.897], [3.676, 9.934, 17.688], [5.402, 1.394, 23.933], [0.955, 3.488, 15.788], [5.334, 1.534, 16.982], [1.294, 10.144, 23.508], [0.147, 4.896, 23.93], [2.548, 6.649, 21.926], [1.223, 5.929, 19.378], [9.266, 7.332, 15.812], [3.136, 6.866, 17.708], [2.532, 2.926, 19.812], [10.324, 10.145, 22.117], [9.074, 1.781, 16.383], [8.966, 4.129, 17.373], [5.072, 10.145, 22.12], [6.548, 6.644, 23.501], [2.588, 1.399, 23.885], [5.401, 8.394, 23.933], [3.383, 10.188, 19.628], [9.211, 1.396, 22.4], [1.681, 1.013, 19.894], [2.546, 3.15, 21.925], [7.799, 6.649, 21.915], [9.913, 6.77, 19.068], [7.598, 0.426, 18.253], [2.589, 8.398, 23.882], [3.96, 8.395, 22.411], [7.257, 0.473, 14.362], [5.787, 10.173, 17.502], [5.401, 4.895, 23.933], [7.84, 8.397, 23.87], [0.409, 6.895, 17.109], [9.447, 2.507, 18.479], [8.206, 3.675, 15.514], [0.147, 8.394, 23.93], [5.072, 3.145, 22.12], [5.89, 6.156, 14.892], [6.548, 10.144, 23.502], [9.212, 8.395, 22.4], [9.572, 8.447, 20.169], [4.038, 1.585, 20.279], [3.852, 8.341, 20.323], [5.072, 6.644, 22.119], [3.959, 4.895, 22.412], [2.546, 10.151, 21.926], [6.111, 8.469, 16.644], [7.56, 1.999, 12.692], [10.104, 4.762, 12.958], [9.117, 5.384, 14.925], [1.778, 4.92, 17.179], [7.174, 9.365, 13.657], [1.555, 6.287, 12.975], [2.729, 8.72, 13.118], [9.476, 2.782, 13.94], [4.215, 2.764, 14.934], [3.962, 4.976, 15.981], [4.722, 3.141, 16.747], [9.193, 9.244, 16.579], [10.263, 0.563, 18.115], [5.084, 4.685, 14.377], [8.245, 8.073, 14.275], [0.512, 2.072, 14.877], [9.174, 1.253, 20.275], [1.934, 1.697, 13.894], [8.396, 6.664, 17.636], [6.721, 3.588, 14.075], [1.936, 8.642, 16.765], [0.636, 7.974, 14.712]]}, "structure_after_r2SCAN": {"cell_angstrom": [10.5, 10.5, 29.0], "elements": "O O O O O O Si O Si Si Si O O O O O Si Si Si O O O O O O Si Si Si O O O Si O O O O Si O O O O Si O O O O Si Si O O Si Si O O Si O O O O O Si Si Si Si O O O Si O O O Si O O Hf O O Hf O Hf O O O Hf O Hf O O O O Hf O Hf Hf Hf Hf O O O O O O Hf O O O Hf O Hf O O O O Hf O O Hf Hf O O O Hf O O Hf O Hf O O O Hf Hf O O O Hf Hf O O O O Hf O O Dy Dy O Dy Ti O O O O O Ti O O Ti O Ti O O O O Dy O", "tags": "1011100110110100010100100110001000010111100100001000111100111110010101012111221222212211122121112112112221111211222212122112211221112212211122211111111111111111111111", "positions_angstrom": [[3.836, 0.943, 10.218], [5.072, 6.774, 6.364], [5.144, 6.299, 9.973], [8.412, 4.138, 11.697], [6.45, 4.103, 16.661], [7.881, 7.636, 6.027], [1.552, 8.604, 6.37], [6.812, 8.066, 10.713], [4.035, 5.158, 9.702], [4.148, 9.952, 6.202], [9.754, 0.344, 16.617], [2.775, 5.525, 10.648], [2.979, 3.093, 6.271], [3.913, 5.105, 12.972], [3.766, 5.393, 8.094], [9.77, 1.144, 8.459], [4.413, 2.364, 6.503], [7.876, 9.285, 10.601], [8.202, 1.289, 8.863], [4.435, 3.649, 10.161], [1.189, 4.68, 7.853], [5.832, 3.13, 6.195], [5.39, 8.876, 13.415], [2.469, 7.542, 7.234], [9.342, 5.638, 5.306], [0.251, 8.35, 10.336], [3.946, 9.168, 14.046], [9.357, 4.074, 5.753], [6.7, 7.83, 8.219], [0.802, 9.751, 7.233], [0.78, 6.938, 9.703], [0.252, 5.694, 8.714], [4.373, 0.968, 5.655], [9.897, 6.681, 7.714], [2.63, 5.498, 5.771], [7.522, 5.562, 9.582], [3.447, 0.871, 8.656], [3.332, 3.494, 17.962], [0.835, 9.756, 9.754], [8.106, 2.736, 9.612], [9.165, 8.47, 10.077], [7.42, 2.819, 6.475], [1.883, 1.278, 8.473], [1.409, 3.986, 12.331], [0.444, 3.66, 5.665], [4.423, 2.023, 8.091], [1.805, 4.212, 6.396], [0.62, 0.262, 8.472], [7.955, 10.06, 12.019], [3.784, 10.035, 7.795], [9.432, 7.019, 6.174], [6.34, 7.835, 6.641], [3.625, 8.3, 15.395], [9.934, 4.708, 9.693], [6.575, 6.904, 9.593], [0.402, 8.37, 11.951], [8.34, 2.939, 5.067], [7.462, 1.465, 7.408], [3.91, 0.272, 14.365], [6.139, 1.9, 11.196], [2.48, 5.161, 12.211], [8.413, 4.277, 10.085], [1.324, 7.954, 13.221], [3.541, 6.37, 6.819], [8.438, 3.956, 7.151], [7.595, 10.482, 9.538], [2.795, 9.296, 5.497], [4.608, 2.201, 10.951], [5.598, 9.187, 6.077], [3.947, 2.252, 12.429], [0.24, 7.899, 5.63], [3.498, 1.768, 13.884], [7.775, 3.365, 21.895], [1.56, 9.16, 19.016], [0.205, 10.347, 19.889], [5.686, 6.148, 18.26], [7.774, 10.366, 21.896], [3.936, 1.611, 22.392], [0.632, 0.44, 15.741], [1.271, 6.86, 23.488], [7.819, 1.613, 23.853], [10.303, 6.862, 22.094], [10.302, 3.362, 22.096], [3.002, 6.795, 19.73], [2.566, 5.111, 23.864], [1.271, 3.36, 23.488], [5.533, 10.442, 19.433], [0.744, 3.486, 18.764], [3.598, 4.988, 20.245], [7.818, 5.112, 23.851], [6.526, 3.36, 23.482], [7.42, 3.074, 19.14], [9.188, 5.111, 22.38], [7.361, 5.113, 18.435], [4.947, 6.944, 16.554], [7.069, 1.221, 19.904], [0.125, 1.611, 23.908], [8.861, 5.45, 19.873], [3.671, 10.08, 17.643], [5.379, 1.61, 23.914], [0.952, 3.613, 15.751], [5.331, 1.664, 16.9], [1.272, 10.36, 23.488], [0.124, 5.112, 23.91], [2.525, 6.864, 21.906], [1.194, 6.109, 19.372], [9.281, 7.416, 15.788], [3.117, 7.01, 17.68], [2.538, 3.119, 19.8], [10.301, 10.36, 22.097], [9.118, 1.878, 16.34], [8.936, 4.232, 17.337], [5.049, 10.36, 22.101], [6.525, 6.859, 23.481], [2.566, 1.614, 23.865], [5.378, 8.609, 23.913], [3.395, 10.377, 19.58], [9.189, 1.611, 22.38], [1.693, 1.204, 19.849], [2.524, 3.365, 21.905], [7.776, 6.864, 21.895], [9.891, 6.938, 19.051], [7.603, 0.548, 18.206], [2.566, 8.613, 23.862], [3.938, 8.61, 22.391], [7.247, 0.541, 14.343], [5.774, 10.314, 17.447], [5.378, 5.11, 23.913], [7.818, 8.612, 23.85], [0.41, 7.012, 17.097], [9.462, 2.646, 18.452], [8.19, 3.772, 15.489], [0.124, 8.609, 23.91], [5.05, 3.36, 22.101], [5.866, 6.256, 14.844], [6.526, 10.359, 23.482], [9.189, 8.61, 22.38], [9.575, 8.628, 20.147], [4.035, 1.79, 20.26], [3.842, 8.542, 20.304], [5.05, 6.86, 22.099], [3.936, 5.11, 22.392], [2.524, 10.367, 21.906], [6.074, 8.597, 16.597], [7.56, 2.056, 12.698], [10.064, 4.826, 12.933], [9.097, 5.474, 14.885], [1.769, 5.054, 17.175], [7.142, 9.429, 13.642], [1.55, 6.344, 12.946], [2.7, 8.788, 13.066], [9.461, 2.883, 13.931], [4.142, 2.866, 14.912], [3.946, 5.089, 15.944], [4.696, 3.277, 16.72], [9.271, 9.338, 16.564], [10.259, 0.697, 18.129], [5.075, 4.772, 14.341], [8.224, 8.166, 14.279], [0.497, 2.172, 14.89], [9.182, 1.426, 20.248], [1.884, 1.784, 13.863], [8.39, 6.77, 17.595], [6.699, 3.645, 14.05], [1.912, 8.784, 16.751], [0.622, 8.037, 14.677]]}, "notes_on_the_results": {"known_limit": "Where our DFT code holds a lanthanide's 4f shell in the core, it uses pslibrary's PAW files with an added f projector. That projector was set by agreement with VASP, so a repeat in VASP isn't wholly independent. "}, "run_times": ["melt and quench of 2 cells with the learned potential PET-MAD, 64 runs (166 atoms): 2,446 to 5,198 s each on 4 vCPUs (AMD EPYC, Intel Xeon).", "r²SCAN relaxation in our DFT code, 127 runs (166 atoms): 114 to 1,018 s each on 16 vCPUs (AMD EPYC, Intel Xeon).", "HSE06 single point in our DFT code, 4 runs (166 atoms): 541 to 1,932 s each on 16 vCPUs (AMD EPYC, Intel Xeon)."]}